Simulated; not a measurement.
{"material": "amorphous Ge₃₇As₂₃Se₄₀", "family": "selector and phase-change alloys", "design": {"base": "Ge", "second": "Se", "second_percent": 40, "third": "As", "third_percent": 23, "fourth": null, "fourth_percent": 0}, "nominal_atomic_percent": {"As": 23.0, "Ge": 37.0, "Se": 40.0}, "method": "A learned potential (a NEP) cooled 6 melts of about 100 atoms (starting temperature 1200 K) at 0.7 K/ps, under 0.3 GPa, and another, PET-MAD, annealed them. r²SCAN+rVV10 then relaxed each glass's atoms and volume at 0 K. The melts were cooled under a load, which was chosen to bring six trial glasses near their measured densities. So fast a quench leaves more disorder than a real glass has, and the composition may really crystallise or unmix. VASP then calculated the cells in r²SCAN+rVV10 at one k-point, without spin. A cell counts as relaxed if no force is over 0.15 eV/Å. A learned potential proposes how the ions follow a strain or a field, and directions in which it slides are pinned. That can leave one cell's modulus a fifth too high. The moduli are Voigt's averages, an upper bound. Neighbours are counted within 0.4 Å of the sum of their covalent radii but not across four-membered rings, and their means are over the atoms. The mean bond length averages each kind of bond's median. The formation energy is from the elements' crystals and molecules, whose runs had their own cutoff and k-meshes, with no correction. The electrons' responses are plain r²SCAN's. The spectrum is of independent electrons on a finer mesh, with the empty bands raised by HSE06's shift. Tauc's line is fitted where α is 100,000 to 400,000 per cm. The index is at 1550 nm, from that spectrum alone. The index leaves out the defects' absorption, below the Tauc gap or under 0.25 eV in r²SCAN. A nearly gapless cell's index can be a fifth from the others'.", "check_against_measurements": {"summary": "Against measurements on chalcogenide films and glasses, this method's mean error, and its root-mean-square error in a change, were: density 3% low and 4% (32 cases, and 1 with no value); Young's modulus 14% low and 20% (32 cases); index 7% high and 11% (18 cases); dielectric constant κ 4% high and 24% (8 cases, and 2 with no value); Tauc gap 22% low and 29% (27 cases). Over amorphous materials of all sorts, they were 1% high and 2% for 50 bond lengths, and 1% high and 13% for 53 coordination numbers. Between like materials the Tauc gap did no better than predicting no change. There were too few cases to judge dielectric constant κ. No formation energy or thermal conductivity was compared.", "properties": {"density": {"bar": "met", "least_change_taken_as_resolved": "10%"}, "Young's modulus": {"bar": "missed, with an error in a change of 20%, against a bar of 13% and 44% for predicting no change", "least_change_taken_as_resolved": "22%"}, "refractive index": {"bar": "missed, with an error in a change of 11%, against a bar of 3.5% and 22% for predicting no change", "least_change_taken_as_resolved": "13%"}, "mean bond length": {"bar": "missed, with an error in a change of 2.7% among films, against a bar of 2% and 22% for predicting no change", "least_change_taken_as_resolved": "4%"}, "mean coordination number": {"bar": "missed, with an error in a change of 13% (15% among films), against a bar of 10% and 69% for predicting no change", "least_change_taken_as_resolved": "17%"}}, "failed": {"Tauc gap, between like materials": "an error in a change of 29%, against a bar of 9% and 24% for predicting no change"}}, "remarks": ["Tauc's line is fitted to the cells' mean r²SCAN spectrum of independent electrons, raised by that much, where α is 100,000 to 400,000 cm⁻¹."], "density_g_per_cm3": {"mean": 4.711, "standard_error": 0.022, "cells": 6}, "youngs_modulus_gpa": {"mean": 30.681, "standard_error": 0.78, "cells": 6}, "refractive_index": {"mean": 3.433, "standard_error": 0.05, "cells": 4}, "static_dielectric_constant": {"mean": 15.429, "standard_error": 0.301, "cells": 4}, "tauc_gap_ev": {"mean": 0.962, "standard_error": 0.045, "cells": 4}, "mean_coordination": {"mean": 2.97, "standard_error": 0.005, "cells": 6}, "mean_bond_length_angstrom": {"mean": 2.449, "standard_error": 0.007, "cells": 6}, "formation_energy_ev_per_atom": {"mean": -0.072, "standard_error": 0.006, "cells": 6}, "reuss_lower_bound_on_youngs_modulus_gpa": 28.622, "neighbours": {"As": {"As": {"number": 1.275, "median_distance_angstrom": 2.491}, "Ge": {"number": 1.536, "median_distance_angstrom": 2.49}, "Se": {"number": 0.275, "median_distance_angstrom": 2.409}}, "Ge": {"As": {"number": 0.955, "median_distance_angstrom": 2.49}, "Ge": {"number": 0.595, "median_distance_angstrom": 2.515}, "Se": {"number": 2.194, "median_distance_angstrom": 2.417}}, "Se": {"As": {"number": 0.158, "median_distance_angstrom": 2.409}, "Ge": {"number": 2.029, "median_distance_angstrom": 2.417}}}, "spectrum": {"note": "Near and below the gap it includes the defect states that so fast a quench leaves.", "photon_energy_ev": [0.5, 1.0, 1.5, 2.0, 2.5, 3.0, 3.5, 4.0], "epsilon_2": [0.005, 1.052, 3.118, 6.217, 8.299, 9.81, 10.713, 11.559]}, "notes_on_the_results": {"remarks": ["HSE06's highest filled and lowest empty levels at Γ, which may be a defect's, lie 1.02, 0.76, 0.92, 0.99 eV apart in the cells. It puts the six levels on each side of the gap 0.38 eV further apart, on average, than r²SCAN does.", "The cells' own indices are 3.399, 3.308, 3.483, 3.539, and those cells' mean density is 4.722 g/cm³."]}, "run_times": ["melt and quench on a learned NEP in LAMMPS, and an anneal on PET-MAD-S 1.6, 6 runs (97 to 103 atoms): 826 to 1,262 s each on 4 vCPUs (AMD EPYC, Intel Xeon).", "r²SCAN+rVV10 relaxation in VASP, 6 runs (97 to 103 atoms): 461 to 1,266 s each on 16 vCPUs (AMD EPYC, Intel Xeon).", "r²SCAN response to a field in VASP, 4 runs (97 to 103 atoms): 1,868 to 2,882 s each on 16 vCPUs (AMD EPYC).", "r²SCAN+rVV10 force constants in VASP, 4 runs (97 to 103 atoms): 585 to 840 s each on 16 vCPUs (AMD EPYC, Intel Xeon).", "r²SCAN+rVV10 elastic constants in VASP, 6 runs (97 to 103 atoms): 530 to 1,184 s each on 16 vCPUs (AMD EPYC, Intel Xeon).", "HSE06 levels in VASP, 4 runs (97 to 103 atoms): 124 to 215 s each on 16 vCPUs (AMD EPYC, Intel Xeon).", "r²SCAN optical spectrum in VASP, 4 runs (97 to 103 atoms): 336 to 531 s each on 16 vCPUs (AMD EPYC, Intel Xeon)."]}